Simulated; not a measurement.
{"formula": "SnTe", "space_group": "Pnma", "property": "point defect", "of": {"defect": "F on Te's site"}, "method": {"name": "DD-RSH-CAM supercell at one k-point, with the atoms held where r²SCAN+rVV10 left them after a search in PBEsol, and corrected for its size", "program": "VASP 6.6.1, with our DFT code for the band gap and the permittivities, and pydefect 0.10.1 for the correction", "known_error": "Seventeen donors' levels were 0.19 eV from measured ones on average, but the six deeper than 0.1 eV were 0.4 off and the worst 1.7."}, "notes": ["Charges from +1 to −1 were calculated, in a supercell of 48 atoms whose images lie 9.5 Å apart. There, at one mean-value k-point, away from Γ, VASP relaxed eleven defect structures with PBEsol, and then, with r²SCAN+rVV10, the best at each charge that the defect held. A relaxation stops, often at its first step in the second functional, once it is predicted to gain under 4 meV more in the first or 8 meV in the second, and that gain is counted. One that runs out of steps may have up to 50 meV left. The size correction (after Kumagai and Oba) uses a static permittivity of 26 to 54 by axis.", "VASP then ran DD-RSH-CAM on four of the defect's structures and on the perfect cell, with the atoms held. Those are the states that were stable in r²SCAN or might become so, and the hybrid hasn't tested any other charge. The valence-band top is the perfect cell's highest level, moved by r²SCAN's step from its k-point to the true top, and the gap of 0.4 eV is DD-RSH-CAM's by our DFT code. These values leave out spin–orbit coupling, which narrows the ground state's gap by 0.08 eV. DD-RSH-CAM's share of exact exchange falls from 100% at short range to 5% at long range, which is the inverse of the crystal's electronic permittivity, and is half way between at 0.4 Å.", "Only the nearest neighbours are listed, so longer bonds may be left out.", "A shallow level's depth isn't the hybrid's own, since the model takes its mass and permittivity from the study in r²SCAN."], "caution": "The crystal's structure or ground state is in some doubt; see the notes after the results.", "values": {"host_band_gap_eV": 0.35, "stable_charges": [1, 0], "transition_levels": [{"charges": "+1/0", "above_valence_band_eV": 0.35, "below_conduction_band_eV": 0.0, "kind": "shallow donor"}]}, "structure": {"cell": {"a": 12.256, "b": 4.429, "c": 4.748}, "sites": [["Sn", "4c", 0.12, 0.25, 0.0922], ["Te", "4c", 0.358, 0.25, 0.0112]], "relaxed_in": "r²SCAN+rVV10", "starting_structure": "a calculated one from the Open Quantum Materials Database"}, "ground_state": {"method": "r²SCAN+rVV10", "program": "our DFT code", "energy_above_hull_meV_per_atom": 13, "magnetic_order": "none"}, "notes_on_the_results": {"notes": ["As the Fermi level rises through the gap, the defect's charge goes from +1 to 0. (+1/0) is shallow: no deeper state of its electron was found, and a hydrogen-like model with a calculated band mass of 0.19 free-electron masses binds it by under 0.01 eV. No negative state was found to be stable in the gap (though the crossing (+1/−1) lies only 0.14 eV inside the conduction band).", "Counting from the valence-band top, the study from r²SCAN+rVV10's energies, in HSE06's gap of 0.5 eV, has (+1/0) shallow, under 0.01 eV from the conduction-band bottom by a hydrogen-like model.", "At a charge of +1, it has 3 Sn at 2.16 to 3.52 Å, where Te had 5 Sn at 2.94 to 3.55 Å (of which 2 Sn are now 3.86 to 4.25 Å away), and lies 1.0 Å off the site.", "The remaining notes are on the crystal's structure and ground state.", "The crystal lies 13 meV per atom above another structure of this formula, a measured one (COD 4031692) in space group Fm-3m.", "In r²SCAN+rVV10, a gap as narrow as this crystal's is often half the real one, or less."]}, "run_times": {"this_property": ["Our DFT code, r²SCAN DFPT permittivity and Born charges with their ground state (8 atoms, 168 k-points, further k-points of its own for the field's response): 66 s on 16 vCPUs (AMD EPYC).", "Our DFT code, RPA@r²SCAN dielectric matrix at one q-point with its ground state (8 atoms, 4 k-points, 1,075 empty bands, 150 eV screening cutoff): 25 s on 16 vCPUs (AMD EPYC).", "Our DFT code, DD-RSH-CAM single point (8 atoms, 72 k-points): 2.4 min on 16 vCPUs (AMD EPYC).", "Our DFT code, DD-RSH-CAM's screened stand-in single point with band energies, 3 runs (8 atoms, 72 k-points): from 3.5 min (bands at 8 k-points) to 4.2 min (bands at 10 k-points) on 16 vCPUs (AMD EPYC), summing to 11 min.", "Our DFT code, r²SCAN single point, 2 runs (8 atoms): 8 s (40 k-points) and 15 s (168 k-points) on 4 vCPUs (AMD EPYC).", "Our DFT code, r²SCAN single point with band energies (8 atoms, 100 k-points, bands at 121 k-points): 8 s on 16 vCPUs (AMD EPYC).", "Our DFT code, r²SCAN single point with band energies, 4 runs (8 atoms): from 10 s (72 k-points, bands at 4 k-points) to 14 s (100 k-points, bands at 10 k-points) on 4 vCPUs, summing to 48 s.", "Our DFT code, HSE06 single point with band energies (8 atoms, 72 k-points, bands at 8 k-points): 3.0 min on 16 vCPUs (AMD EPYC).", "Our DFT code, r²SCAN DFPT Γ-point phonons, permittivity and Born charges with their ground state (8 atoms, 168 k-points, further k-points of its own for the field's response): 1.7 min on 16 vCPUs (AMD EPYC).", "pydefect, finite-size charge corrections, 12 runs: 2 to 4 s each on 4 vCPUs, summing to 37 s.", "Its runs, timed or not, include those on the perfect crystal, and the semilocal search for the defect's structures."]}}